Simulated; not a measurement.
{"formula": "Ca2ScGaS5", "space_group": "Cmc2_1", "property": "electronic permittivity and Born charges", "method": {"name": "HSE06 perturbation theory, with the ions held, on the structure from r²SCAN", "program": "dft", "known_error": "In our tests of HSE06 on 19 crystals without moments, the electronic permittivity was typically 2% from the measured one, and at worst 35% too low."}, "notes": ["The indices and the reflectance, at normal incidence, hold well below the gap and above the vibrations, and the polarisability is by Clausius and Mossotti's relation. A single permittivity is a mean over directions, and the single index and the reflectance follow from the mean electronic permittivity. The principal indices are listed lowest first, and the birefringence is their spread.", "Tensors have x along a and y in the plane of a and b, and a Born tensor is that of the atom at its site's listed position, with a row for each direction of the field. An element's sites are numbered in the structure's order.", "The structure's stability wasn't tested in HSE06.", "The remaining notes are on the crystal's structure and ground state.", "The gap in r²SCAN is typically 20 to 30% too narrow, by our tests."], "caution": "Some of these results are doubtful; see the notes after them.", "values": {"electronic_permittivity": 5.48, "refractive_index": 2.34, "principal_refractive_indices": [2.315, 2.324, 2.382], "birefringence": 0.067, "reflectance_below_the_gap": 0.161, "electronic_polarisability_Å3_per_formula_unit": 27.1, "electronic_permittivity_tensor": [[5.68, 0, 0], [0, 5.36, 0], [0, 0, 5.4]], "born_charges_e": [{"site": "Ca1", "mean": 2.57, "tensor": [[2.34, 0, 0], [0, 2.61, 0.3], [0, 0.23, 2.77]]}, {"site": "Ca2", "mean": 2.67, "tensor": [[2.53, 0, 0], [0, 2.72, -0.34], [0, 0.1, 2.77]]}, {"site": "Sc", "mean": 3.44, "tensor": [[4.27, 0, 0], [0, 3.37, -0.25], [0, -0.24, 2.69]]}, {"site": "Ga", "mean": 2.54, "tensor": [[2.83, 0, 0], [0, 2.61, 0.17], [0, 0.29, 2.18]]}, {"site": "S1", "mean": -2.05, "tensor": [[-2.56, 0, 0], [0, -2.13, -0.08], [0, -0.02, -1.46]]}, {"site": "S2", "mean": -2.45, "tensor": [[-3.16, 0, 0], [0, -1.64, 0.09], [0, 0.05, -2.55]]}, {"site": "S3", "mean": -2.31, "tensor": [[-2.42, 0, 0], [0, -2.38, -0.09], [0, -0.15, -2.12]]}, {"site": "S4", "mean": -2.36, "tensor": [[-2.03, 0, 0], [0, -2.81, -0.07], [0, -0.11, -2.24]]}, {"site": "S5", "mean": -2.06, "tensor": [[-1.8, 0, 0], [0, -2.35, 0.07], [0, 0.16, -2.03]]}]}, "structure": {"cell": {"a": 3.762, "b": 16.899, "c": 11.946}, "sites": [["Ca", "4a", 0, 0.1141, 0], ["Ca", "4a", 0, 0.1299, 0.3563], ["Sc", "4a", 0, 0.2108, 0.6486], ["Ga", "4a", 0, 0.4425, 0.2409], ["S", "4a", 0, 0.0482, 0.6309], ["S", "4a", 0, 0.289, 0.0045], ["S", "4a", 0, 0.3119, 0.3007], ["S", "4a", 0, 0.3567, 0.6725], ["S", "4a", 0, 0.497, 0.9045]], "relaxed_in": "r²SCAN", "starting_structure": "a calculated one from the Alexandria database"}, "ground_state": {"method": "r²SCAN", "program": "dft", "energy_above_hull_meV_per_atom": 31, "magnetic_order": "none"}, "notes_on_the_results": {"notes": ["Those differ slightly, which adds to the error of any difference between the runs, and can by itself fail a check.", "The field's k-mesh was a little too coarse. So HSE06's response is corrected by two thirds of the change that r²SCAN shows from that mesh to a converged one, since HSE06's electronic permittivity changed by about that share in our tests. Uncorrected, the mean electronic permittivity is 5.43."]}, "run_times": {"this_property": ["HSE06 single point (18 atoms, 20 k-points): 28 s on 16 vCPUs (AMD EPYC).", "HSE06 DFPT permittivity and Born charges with their ground state (18 atoms, 20 k-points): 15 min on 32 vCPUs (AMD EPYC).", "r²SCAN DFPT permittivity and Born charges with their ground state (18 atoms, 20 k-points): 74 s on 16 vCPUs (AMD EPYC).", "r²SCAN DFPT permittivity and Born charges with their ground state (18 atoms, 81 k-points, further k-points of its own for the field's response): 32 s on 16 vCPUs (AMD EPYC).", "Together these used 8.7 vCPU-hours."]}}